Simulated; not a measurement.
{"formula": "K2PtC2", "space_group": "P-3m1", "property": "Bader charges", "method": {"name": "r²SCAN, with Bader's analysis of the density", "program": "our DFT code", "known_error": "In our tests on over 100 crystals, our DFT code's and VASP's mean charges of an element differed by 0.01 e in the median, and by about 0.3 e at most, in perchlorates, where our DFT code's match a calculation with all the electrons."}, "notes": ["A Bader charge is not an oxidation state: in a salt it's usually smaller, and in an alloy it also counts how the atoms share the space.", "Our own script averages the atoms' charges, and gives any maximum of the density on a bond between two like atoms of a non-metal or metalloid to those atoms.", "The values leave out spin–orbit coupling.", "The remaining notes are on the crystal's structure and ground state.", "In an intermetallic compound, boride, carbide or silicide of a transition metal, the gap in r²SCAN can be too wide as well as too narrow.", "With spin–orbit coupling a gap in r²SCAN is usually too narrow, so it needn't be nearer the real one than the gap without."], "structure": {"cell": {"a": 5.131, "c": 5.202}, "sites": [["K", "2d", "1/3", "2/3", 0.2784], ["Pt", "1a", 0, 0, 0], ["C", "2c", 0, 0, 0.3783]], "relaxed_in": "r²SCAN", "starting_structure": "a calculated one from the Materials Project"}, "values": {"mean_charges_e": {"K": 0.8, "Pt": -0.38, "C": -0.61}, "mean_basin_volumes_Å3": {"K": 22.9, "Pt": 37.5, "C": 17.2}}, "ground_state": {"method": "r²SCAN", "program": "our DFT code", "energy_above_hull_meV_per_atom": 0, "magnetic_order": "none"}, "run_times": {"this_property": ["Our DFT code, r²SCAN single point with Bader charges (5 atoms, 448 k-points): 6 s on 4 vCPUs (AMD EPYC)."]}}